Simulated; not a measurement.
{"step": "MoCl5* + H* → MoCl4* + HCl*", "covered_by": "H*, 20 in the cell, or 14.8 a nm²", "face": "Mo₃Si(110)", "about": "Part of a network of reactions for the thermal atomic layer deposition of Mo3Si on itself. The slab was cut from the crystal at rev-vdW-DF2's lattice (a = 4.891 Å), and is 6.7 Å thick, with its lowest 44% of atoms held and Si outermost. In rev-vdW-DF2 it had the lowest surface energy of 15 endings of 5 low-index faces that aren't polar, each in its smallest cell, at chemical potentials midway between those of the film's equilibria with its two neighbouring solids. In rev-vdW-DF2's tests of this slab with Cl, CO and an adatom, a finer k-mesh than the energies' moved an energy of adsorption by up to 0.008 eV (0.5%), a wider cell (where the site was the same) by 0.005 eV (0.3%), and more held layers by 0.05 eV (3.1%), where the percentages are of those energies' mean size.", "method": "Plane-wave PAW DFT in our DFT code. rev-vdW-DF2 made the structures and vibrations, from starts that learned potentials proposed, and r²SCAN+rVV10, optB88-vdW and RPBE are single points on those structures. optB88-vdW is close kin to rev-vdW-DF2, so their agreement shows little. RPBE has no dispersion, so it binds large fragments too weakly, to the slab and to each other. A star marks what is adsorbed. Energies are electronic, with no zero-point energy unless they say so. PET-MAD ran with D3 dispersion. The slab is Mo48Si24, with its lowest 32 atoms held, in a cell of 1.35 nm² by 25 Å, with a dipole correction. Its k-mesh is 2×2 shifted for structures and 3×3 shifted for energies, which are extrapolated from a Gaussian smearing of 0.2 eV. Each energy had a search for lower electronic states. rev-vdW-DF2's also tested for a magnet, and the other methods have spin only where it found one. In a bond or a structure the slab's atoms are marked (s) and the layer's (l), and z is from the slab's highest atom under the layer alone. Atoms count as bonded within 1.22 times the sum of their covalent radii plus 0.1 Å, and hollows of different stacking aren't told apart. Wavenumbers are with the slab held still, so by the reduced mass the stretch of a bond to one of its atoms is too low, by up to about half where that atom is much the lighter. The layer is held still too, so the stretch of a heavy atom's bond to one of its light atoms can be several times too low. The layer's copies are spectators, and whatever the equation names is added to them. Every structure has that same count, which stay whole on the slab but are arranged anew, and its energy is taken against the layer alone, as its own search arranged it, which needn't be the lowest way. What is added can squeeze the spectators into the rest of a small cell, which can cost more than on a wide face at this coverage. Only a metal atom that is added, bare or in a complex, may bond to spectators, and not if one of its ligands is their like. Any other bond to one counts as another species, and so as another step. Whether such a layer would form, or last at a process's temperature, isn't tested here. Each reactant and product is at its lowest found, in a cell of its own with the whole layer. But MoCl5* was sought by landing the free molecule, so a lower form may lie behind a barrier. A path may pass through such a form, and the values still count from the given one.", "the_layer_alone_in_rev-vdW-DF2": {"copies_by_their_bonds": {"H to 1 Mo": 8, "H to 3 Mo": 7, "H to 1 Si": 4, "H to 1 Mo and 1 Si": 1}}, "search": "The learned potential PET-MAD began 36 scans and 80 guesses with the bonds half made, tried tops in 32 further arrangements of the spectators, and refined the lowest. DFT tried 3 of its lowest paths, and a lower one may exist. Moves between sites, of the spectators too, are taken to be faster than the step.", "known_errors": ["Against 15 barriers of small molecules on Ru, Rh, Ir and NiAl, derived from measurements (three are those of functionals that match molecular beams, one of them RPBE), the mean absolute error was 0.41 eV (46% of the mean size) in rev-vdW-DF2, 0.50 (55%) in r²SCAN+rVV10, 0.35 (39%) in optB88-vdW and 0.16 (18%) in RPBE. On average rev-vdW-DF2 put the 7 from the gas 0.56 eV (77%) too low, the 5 splittings on the surface 0.29 eV (31%) too low and the 3 recombinations 0.28 eV (22%) too high. In rev-vdW-DF2, 29 differences between them of over 0.2 eV (0.87 on average) were 58% off, and 86% had the right sign. So rev-vdW-DF2 missed our pass mark (0.2 eV and 25%, with differences under 50% off and 85% right in sign). RPBE met it. Trends between faces are barely tested. No measured case had a halogen, a precursor or a large ligand, or was on Mo or a silicide.", "In all 26 whole reactions that were checked against tabulated enthalpies (of metal halides, carbonyls and RuO₄), all four methods put the way from the gaseous precursor to the film too far uphill, by a mean 1.6 to 1.9 eV a molecule (47% to 57% of the mean size). Their spread doesn't show this error, and how it's shared among the steps is unknown.", "That check is of clean faces. Among spectators only two values were checked, water's binding among O on Ru and CO's barrier to burning among O on Rh (with 0.44 of a layer, against the measured 0.5), and the mean absolute error was 0.18 eV (20% of the mean size) in rev-vdW-DF2, 0.33 (37%) in r²SCAN+rVV10, 0.18 (21%) in optB88-vdW and 0.27 (30%) in RPBE. These are too few for a pass.", "A lower arrangement may exist. A fragment that is no step's reactant has seldom had such a start.", "Of 161 random states and tops on covered faces, a search twice as long from another seed found one lower by over 0.1 eV for 29 (18%), by 1.12 eV at most, and only a higher one for 25. It found one for 1 of the 2 that had none.", "In 14 random cases with no spin in the narrower cells, VASP's r²SCAN+rVV10 gave the saddles' heights over their two ends within 0.008 eV of this program's on average (1.0% of their mean size), and 0.04 eV at worst."], "outcome": "On the lowest proposed path DFT couldn't converge this step's saddle, so the barrier is only an estimate, which may be too high or too low. The top is no stationary point: DFT relaxed it with its reacting coordinates held where PET-MAD's path was highest, and with springs on any other bond within the adsorbate that was about to part. ", "in_rev-vdW-DF2": {"apart": {"MoCl5*": "Mo to 2 Mo and 2 Si; Cl to 1 Si (×2); Cl to 1 Mo (×2)", "H*": "H to 1 Si", "MoCl4*": "Mo to 3 Mo and 1 Si; Cl to 1 Mo (×3)"}, "at_the_top": {"bonds_to_the_slab_Å": {"Mo1–Si(s)": [2.71, 2.78], "Mo1–Mo(s)": [2.75, 2.95], "Cl3–Si(s)": [2.24], "Cl5–Si(s)": [2.2], "Cl6–Mo(s)": [2.52]}, "own_bonds_Å": {"Mo1–Cl2": 2.35, "Mo1–Cl3": 2.5, "Mo1–Cl5": 2.55, "Mo1–Cl6": 2.37, "Cl4–H7": 1.3}, "bader_charge_e": -1.07, "bader_charges_e": {"Mo1": 1.14, "Cl2": -0.51, "Cl3": -0.62, "Cl4": -0.29, "Cl5": -0.63, "Cl6": -0.47, "H7": 0.3}, "work_function_eV": {"the_layer_alone": 5.22, "with_it": 5.49}, "moment_of_the_cell_μB": 0.52, "to_the_nearest_spectators_Å": ["H7–H(l) 1.71", "Cl6–H(l) 2.77", "Cl5–H(l) 2.85"], "structure_Å": "Mo1 0.00 0.00 1.66; Cl2 -0.13 0.07 4.01; Cl3 -0.08 -2.48 1.96; Cl4 -2.86 -0.53 2.52; Cl5 0.26 2.52 1.98; Cl6 2.36 0.15 1.80; H7 -3.16 -1.63 1.91; Mo(s) -1.29 -0.04 -0.76; Mo(s) 1.82 0.16 -0.66; Si(s) 0.38 -1.96 -0.18; Si(s) 0.09 2.08 -0.17; H(l) -3.38 -3.21 1.29; H(l) 2.92 1.77 -0.38; H(l) -2.29 3.00 0.82"}}, "doubts": ["Some of these results are doubtful; see the notes after them."], "notes_on_the_results": {"doubts": ["On PET-MAD 14 of 112 starts of MoCl5* on the clean face broke up, so it may split as it lands. Its state is only the lowest that stayed whole.", "In rev-vdW-DF2 1 of 5 starts of MoCl4* didn't stay as they were. The lowest of those became MoCl3* + Cl*, 0.47 eV above the given state, which may be short-lived.", "On PET-MAD 41 of 112 starts of MoCl4* on the clean face broke up, so it may split as it lands. Its state is only the lowest that stayed whole."]}, "run_times": ["a search for a fragment's layers with the learned potential PET-MAD (104 atoms): 1,509 s on 16 vCPUs (AMD EPYC).", "anneals by molecular dynamics, and relaxations with a learned potential, and not DFT (92 atoms): 93 s on one shared H100.", "relaxations with a learned potential, and not DFT (92 atoms): 1 s on one shared H100.", "rev-vdW-DF2 relaxation of a slab in our DFT code, 5 runs (92 atoms): 101 to 196 s each on 16 vCPUs (AMD EPYC, Intel Xeon).", "rev-vdW-DF2 single point on a slab in our DFT code, with a search for lower electronic states, 4 runs (92 to 99 atoms): 45 to 557 s each on 16 vCPUs (AMD EPYC, Intel Xeon).", "a search for a fragment's poses with the learned potential PET-MAD (78 atoms): 893 s on 16 vCPUs (AMD EPYC).", "a search for a step's saddles with the learned potential PET-MAD, 2 runs (79 to 99 atoms): 3,369 to 7,626 s each on 16 vCPUs (AMD EPYC, Intel Xeon).", "a search for a fragment's poses among spectators with the learned potential PET-MAD (98 atoms): 724 s on 16 vCPUs (Intel Xeon).", "rev-vdW-DF2 search for a saddle and its ends in our DFT code, with the learned potential PET-MAD choosing the steps (99 atoms): 12,304 s on 16 vCPUs (Intel Xeon).", "r²SCAN+rVV10 single point on a slab in our DFT code, with a search for lower electronic states, 2 runs (92 to 99 atoms): 319 to 518 s each on 16 vCPUs (Intel Xeon).", "optB88-vdW single point on a slab in our DFT code, with a search for lower electronic states, 2 runs (92 to 99 atoms): 59 to 446 s each on 16 vCPUs (AMD EPYC, Intel Xeon).", "RPBE single point on a slab in our DFT code, with a search for lower electronic states, 2 runs (92 to 99 atoms): 49 to 206 s each on 16 vCPUs (AMD EPYC).", "rev-vdW-DF2 force constants of an adsorbate by finite differences in our DFT code, 2 runs (99 atoms): 808 to 1,501 s each on 16 vCPUs (Intel Xeon)."]}